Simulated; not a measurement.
{"series": "on Ge(100)-(2×1), with one OH and one H on each dimer, and every OH on the same side of the row: MMe₃ binds at O–H and loses Me as CH₄", "what_changes": "the central atom M", "about": "These values are gathered from the members' own records, and the series may have further members that aren't given here. A pair of members is compared in the methods that have both. The methods disagree on it if two put it in opposite orders, each by more than any stated margin, and it's otherwise too close to tell if one is within that margin. Signs are counted likewise. A percentage is null where the mean size is within the margin. Agreement between methods doesn't show that they're right.", "quantities": [{"quantity": "the barrier from the lowest earlier minimum on the surface to the saddle, in eV", "methods_and_checks": [{"for": ["Al (monomer)", "Ga"], "about": "Plane-wave PAW DFT on slabs in the DFT code, with no zero-point terms. A learned potential proposed the structures, r²SCAN+rVV10 converged them, and any other method is a single point on those. This sort of step missed our check against measurements. Against 4 measured apparent activation energies, of silanes with silica's OH and of water with Al–CH₃, with zero-point terms added, r²SCAN+rVV10 was off by 0.27 eV on average (31% of their mean size), and too low in 2. On the same structures the error was 0.26 eV (30%) in HSE06-D3(BJ), 0.28 eV (33%) in rev-vdW-DF2, 0.48 eV (56%) in RPBE. Of 5 differences over 0.3 eV between those cases, r²SCAN+rVV10 had the right sign in 3, and was off by 0.45 eV (55%) on average. One reference was measured in supercritical CO₂, and one is our slope through two measured rates. No barrier of a metal precursor, or on a nitride, was checked. As a rough test of energies, one molecule's ligand exchanges in r²SCAN+rVV10 released this share of a whole cycle's measured heat, which includes the film's condensation: 72% for Al₂O₃. RPBE has no dispersion term, so can put a state that dispersion binds, as it does a large adsorbed molecule, far too high. The methods' agreement is therefore also counted without it. A value “on a cluster” is a hybrid's on the slab, corrected to the named method on a cluster that is cut from it, and so isn't independent of that hybrid's."}, {"for": ["In"], "about": "Plane-wave PAW DFT on slabs in the DFT code, with no zero-point terms. A learned potential proposed the structures, r²SCAN+rVV10 converged them, and any other method is a single point on those. This sort of step missed our check against measurements. Against 4 measured apparent activation energies, of silanes with silica's OH and of water with Al–CH₃, with zero-point terms added, r²SCAN+rVV10 was off by 0.27 eV on average (31% of their mean size), and too low in 2. On the same structures the error was 0.26 eV (30%) in HSE06-D3(BJ), 0.28 eV (33%) in rev-vdW-DF2, 0.48 eV (56%) in RPBE. Of 5 differences over 0.3 eV between those cases, r²SCAN+rVV10 had the right sign in 3, and was off by 0.45 eV (55%) on average. One reference was measured in supercritical CO₂, and one is our slope through two measured rates. No barrier of a metal precursor, or on a nitride, was checked. As a rough test of energies, one molecule's ligand exchanges in r²SCAN+rVV10 released this share of a whole cycle's measured heat, which includes the film's condensation: 72% for Al₂O₃. RPBE has no dispersion term, so can put a state that dispersion binds, as it does a large adsorbed molecule, far too high. The methods' agreement is therefore also counted without it."}], "members": [{"member": "Al (monomer)", "r²SCAN+rVV10": 0.82, "CCSD(T) on a cluster": 1.0, "HSE06-D3(BJ)": 0.83, "rev-vdW-DF2": 0.78, "RPBE": 0.53, "ωB97M-V": 1.02}, {"member": "Ga", "r²SCAN+rVV10": 0.99, "CCSD(T) on a cluster": 1.22, "HSE06-D3(BJ)": 1.01, "rev-vdW-DF2": 0.91, "RPBE": 0.85, "ωB97M-V": 1.21}, {"member": "In", "r²SCAN+rVV10": 0.79, "HSE06-D3(BJ)": 0.86, "rev-vdW-DF2": 0.74, "RPBE": 0.46, "ωB97M-V": 1.03}], "agreement": {"margin": 0.03, "all methods but CCSD(T) on a cluster and RPBE": {"on_each_member's_sign": {"agree": 3, "disagree": 0}, "on_each_pair's_order": {"agree": 2, "disagree": 0, "too_close_to_tell": 1}}, "all methods": {"on_each_member's_sign": {"agree": 3, "disagree": 0}, "on_each_pair's_order": {"agree": 2, "disagree": 0, "too_close_to_tell": 1}}, "HSE06-D3(BJ) against r²SCAN+rVV10": {"on_each_member's_sign": {"agree": 3, "disagree": 0}, "on_each_pair's_order": {"agree": 2, "disagree": 0, "too_close_to_tell": 1}, "mean_difference": 0.0333, "mean_absolute_difference_as_percent_of_the_mean_size": 3.8, "mean_absolute_difference_in_changes_between_members_as_percent_of_their_mean_size": 30.0}, "rev-vdW-DF2 against r²SCAN+rVV10": {"on_each_member's_sign": {"agree": 3, "disagree": 0}, "on_each_pair's_order": {"agree": 2, "disagree": 0, "too_close_to_tell": 1}, "mean_difference": -0.0567, "mean_absolute_difference_as_percent_of_the_mean_size": 6.5, "mean_absolute_difference_in_changes_between_members_as_percent_of_their_mean_size": 20.0}, "ωB97M-V against r²SCAN+rVV10": {"on_each_member's_sign": {"agree": 3, "disagree": 0}, "on_each_pair's_order": {"agree": 2, "disagree": 0, "too_close_to_tell": 1}, "mean_difference": 0.22, "mean_absolute_difference_as_percent_of_the_mean_size": 25.4, "mean_absolute_difference_in_changes_between_members_as_percent_of_their_mean_size": 20.0}, "RPBE against r²SCAN+rVV10": {"on_each_member's_sign": {"agree": 3, "disagree": 0}, "on_each_pair's_order": {"agree": 2, "disagree": 0, "too_close_to_tell": 1}, "mean_difference": -0.253, "mean_absolute_difference_as_percent_of_the_mean_size": 29.2, "mean_absolute_difference_in_changes_between_members_as_percent_of_their_mean_size": 95.0}, "CCSD(T) on a cluster against r²SCAN+rVV10": {"on_each_member's_sign": {"agree": 2, "disagree": 0}, "on_each_pair's_order": {"agree": 1, "disagree": 0}, "mean_difference": 0.205, "mean_absolute_difference_as_percent_of_the_mean_size": 22.7, "mean_absolute_difference_in_changes_between_members_as_percent_of_their_mean_size": 29.4}}}, {"quantity": "the largest rise on the whole way from the reactants to the products, any desorption included, in eV", "methods_and_checks": [{"for": ["Al (monomer)", "Ga"], "about": "Plane-wave PAW DFT on slabs in the DFT code, with no zero-point terms. A learned potential proposed the structures, r²SCAN+rVV10 converged them, and any other method is a single point on those. This sort of step missed our check against measurements. Against 4 measured apparent activation energies, of silanes with silica's OH and of water with Al–CH₃, with zero-point terms added, r²SCAN+rVV10 was off by 0.27 eV on average (31% of their mean size), and too low in 2. On the same structures the error was 0.26 eV (30%) in HSE06-D3(BJ), 0.28 eV (33%) in rev-vdW-DF2, 0.48 eV (56%) in RPBE. Of 5 differences over 0.3 eV between those cases, r²SCAN+rVV10 had the right sign in 3, and was off by 0.45 eV (55%) on average. One reference was measured in supercritical CO₂, and one is our slope through two measured rates. No barrier of a metal precursor, or on a nitride, was checked. As a rough test of energies, one molecule's ligand exchanges in r²SCAN+rVV10 released this share of a whole cycle's measured heat, which includes the film's condensation: 72% for Al₂O₃. RPBE has no dispersion term, so can put a state that dispersion binds, as it does a large adsorbed molecule, far too high. The methods' agreement is therefore also counted without it. A value “on a cluster” is a hybrid's on the slab, corrected to the named method on a cluster that is cut from it, and so isn't independent of that hybrid's."}, {"for": ["In"], "about": "Plane-wave PAW DFT on slabs in the DFT code, with no zero-point terms. A learned potential proposed the structures, r²SCAN+rVV10 converged them, and any other method is a single point on those. This sort of step missed our check against measurements. Against 4 measured apparent activation energies, of silanes with silica's OH and of water with Al–CH₃, with zero-point terms added, r²SCAN+rVV10 was off by 0.27 eV on average (31% of their mean size), and too low in 2. On the same structures the error was 0.26 eV (30%) in HSE06-D3(BJ), 0.28 eV (33%) in rev-vdW-DF2, 0.48 eV (56%) in RPBE. Of 5 differences over 0.3 eV between those cases, r²SCAN+rVV10 had the right sign in 3, and was off by 0.45 eV (55%) on average. One reference was measured in supercritical CO₂, and one is our slope through two measured rates. No barrier of a metal precursor, or on a nitride, was checked. As a rough test of energies, one molecule's ligand exchanges in r²SCAN+rVV10 released this share of a whole cycle's measured heat, which includes the film's condensation: 72% for Al₂O₃. RPBE has no dispersion term, so can put a state that dispersion binds, as it does a large adsorbed molecule, far too high. The methods' agreement is therefore also counted without it."}], "members": [{"member": "Al (monomer)", "r²SCAN+rVV10": 0.82, "CCSD(T) on a cluster": 1.0, "HSE06-D3(BJ)": 0.83, "rev-vdW-DF2": 0.78, "RPBE": 0.53, "ωB97M-V": 1.02}, {"member": "Ga", "r²SCAN+rVV10": 0.99, "CCSD(T) on a cluster": 1.22, "HSE06-D3(BJ)": 1.01, "rev-vdW-DF2": 0.91, "RPBE": 0.96, "ωB97M-V": 1.21}, {"member": "In", "r²SCAN+rVV10": 0.79, "HSE06-D3(BJ)": 0.86, "rev-vdW-DF2": 0.74, "RPBE": 0.61, "ωB97M-V": 1.03}], "agreement": {"margin": 0.03, "all methods but CCSD(T) on a cluster and RPBE": {"on_each_member's_sign": {"agree": 3, "disagree": 0}, "on_each_pair's_order": {"agree": 2, "disagree": 0, "too_close_to_tell": 1}}, "all methods": {"on_each_member's_sign": {"agree": 3, "disagree": 0}, "on_each_pair's_order": {"agree": 2, "disagree": 1}}, "HSE06-D3(BJ) against r²SCAN+rVV10": {"on_each_member's_sign": {"agree": 3, "disagree": 0}, "on_each_pair's_order": {"agree": 2, "disagree": 0, "too_close_to_tell": 1}, "mean_difference": 0.0333, "mean_absolute_difference_as_percent_of_the_mean_size": 3.8, "mean_absolute_difference_in_changes_between_members_as_percent_of_their_mean_size": 30.0}, "rev-vdW-DF2 against r²SCAN+rVV10": {"on_each_member's_sign": {"agree": 3, "disagree": 0}, "on_each_pair's_order": {"agree": 2, "disagree": 0, "too_close_to_tell": 1}, "mean_difference": -0.0567, "mean_absolute_difference_as_percent_of_the_mean_size": 6.5, "mean_absolute_difference_in_changes_between_members_as_percent_of_their_mean_size": 20.0}, "ωB97M-V against r²SCAN+rVV10": {"on_each_member's_sign": {"agree": 3, "disagree": 0}, "on_each_pair's_order": {"agree": 2, "disagree": 0, "too_close_to_tell": 1}, "mean_difference": 0.22, "mean_absolute_difference_as_percent_of_the_mean_size": 25.4, "mean_absolute_difference_in_changes_between_members_as_percent_of_their_mean_size": 20.0}, "RPBE against r²SCAN+rVV10": {"on_each_member's_sign": {"agree": 3, "disagree": 0}, "on_each_pair's_order": {"agree": 2, "disagree": 0, "too_close_to_tell": 1}, "mean_difference": -0.167, "mean_absolute_difference_as_percent_of_the_mean_size": 19.2, "mean_absolute_difference_in_changes_between_members_as_percent_of_their_mean_size": 130.0}, "CCSD(T) on a cluster against r²SCAN+rVV10": {"on_each_member's_sign": {"agree": 2, "disagree": 0}, "on_each_pair's_order": {"agree": 1, "disagree": 0}, "mean_difference": 0.205, "mean_absolute_difference_as_percent_of_the_mean_size": 22.7, "mean_absolute_difference_in_changes_between_members_as_percent_of_their_mean_size": 29.4}}}, {"quantity": "the saddle's energy from the gas, in eV", "methods_and_checks": [{"for": ["Al (monomer)", "Ga"], "about": "Plane-wave PAW DFT on slabs in the DFT code, with no zero-point terms. A learned potential proposed the structures, r²SCAN+rVV10 converged them, and any other method is a single point on those. This sort of step missed our check against measurements. Against 4 measured apparent activation energies, of silanes with silica's OH and of water with Al–CH₃, with zero-point terms added, r²SCAN+rVV10 was off by 0.27 eV on average (31% of their mean size), and too low in 2. On the same structures the error was 0.26 eV (30%) in HSE06-D3(BJ), 0.28 eV (33%) in rev-vdW-DF2, 0.48 eV (56%) in RPBE. Of 5 differences over 0.3 eV between those cases, r²SCAN+rVV10 had the right sign in 3, and was off by 0.45 eV (55%) on average. One reference was measured in supercritical CO₂, and one is our slope through two measured rates. No barrier of a metal precursor, or on a nitride, was checked. As a rough test of energies, one molecule's ligand exchanges in r²SCAN+rVV10 released this share of a whole cycle's measured heat, which includes the film's condensation: 72% for Al₂O₃. RPBE has no dispersion term, so can put a state that dispersion binds, as it does a large adsorbed molecule, far too high. The methods' agreement is therefore also counted without it. A value “on a cluster” is a hybrid's on the slab, corrected to the named method on a cluster that is cut from it, and so isn't independent of that hybrid's."}, {"for": ["In"], "about": "Plane-wave PAW DFT on slabs in the DFT code, with no zero-point terms. A learned potential proposed the structures, r²SCAN+rVV10 converged them, and any other method is a single point on those. This sort of step missed our check against measurements. Against 4 measured apparent activation energies, of silanes with silica's OH and of water with Al–CH₃, with zero-point terms added, r²SCAN+rVV10 was off by 0.27 eV on average (31% of their mean size), and too low in 2. On the same structures the error was 0.26 eV (30%) in HSE06-D3(BJ), 0.28 eV (33%) in rev-vdW-DF2, 0.48 eV (56%) in RPBE. Of 5 differences over 0.3 eV between those cases, r²SCAN+rVV10 had the right sign in 3, and was off by 0.45 eV (55%) on average. One reference was measured in supercritical CO₂, and one is our slope through two measured rates. No barrier of a metal precursor, or on a nitride, was checked. As a rough test of energies, one molecule's ligand exchanges in r²SCAN+rVV10 released this share of a whole cycle's measured heat, which includes the film's condensation: 72% for Al₂O₃. RPBE has no dispersion term, so can put a state that dispersion binds, as it does a large adsorbed molecule, far too high. The methods' agreement is therefore also counted without it."}], "members": [{"member": "Al (monomer)", "r²SCAN+rVV10": -0.68, "CCSD(T) on a cluster": -0.5, "HSE06-D3(BJ)": -0.67, "rev-vdW-DF2": -0.55, "RPBE": 0.24, "ωB97M-V": -0.51}, {"member": "Ga", "r²SCAN+rVV10": -0.07, "CCSD(T) on a cluster": 0.11, "HSE06-D3(BJ)": -0.04, "rev-vdW-DF2": 0.02, "RPBE": 0.96, "ωB97M-V": 0.12}, {"member": "In", "r²SCAN+rVV10": -0.29, "HSE06-D3(BJ)": -0.21, "rev-vdW-DF2": -0.15, "RPBE": 0.61, "ωB97M-V": -0.08}], "agreement": {"margin": 0.03, "all methods but CCSD(T) on a cluster and RPBE": {"on_each_member's_sign": {"agree": 2, "disagree": 1}, "on_each_pair's_order": {"agree": 3, "disagree": 0}}, "all methods": {"on_each_member's_sign": {"agree": 0, "disagree": 3}, "on_each_pair's_order": {"agree": 3, "disagree": 0}}, "HSE06-D3(BJ) against r²SCAN+rVV10": {"on_each_member's_sign": {"agree": 3, "disagree": 0}, "on_each_pair's_order": {"agree": 3, "disagree": 0}, "mean_difference": 0.04, "mean_absolute_difference_as_percent_of_the_mean_size": 11.5, "mean_absolute_difference_in_changes_between_members_as_percent_of_their_mean_size": 11.5}, "rev-vdW-DF2 against r²SCAN+rVV10": {"on_each_member's_sign": {"agree": 2, "disagree": 0, "too_close_to_tell": 1}, "on_each_pair's_order": {"agree": 3, "disagree": 0}, "mean_difference": 0.12, "mean_absolute_difference_as_percent_of_the_mean_size": 34.6, "mean_absolute_difference_in_changes_between_members_as_percent_of_their_mean_size": 8.2}, "ωB97M-V against r²SCAN+rVV10": {"on_each_member's_sign": {"agree": 2, "disagree": 1}, "on_each_pair's_order": {"agree": 3, "disagree": 0}, "mean_difference": 0.19, "mean_absolute_difference_as_percent_of_the_mean_size": 54.8, "mean_absolute_difference_in_changes_between_members_as_percent_of_their_mean_size": 6.6}, "RPBE against r²SCAN+rVV10": {"on_each_member's_sign": {"agree": 0, "disagree": 3}, "on_each_pair's_order": {"agree": 3, "disagree": 0}, "mean_difference": 0.95, "mean_absolute_difference_as_percent_of_the_mean_size": 274.0, "mean_absolute_difference_in_changes_between_members_as_percent_of_their_mean_size": 21.3}, "CCSD(T) on a cluster against r²SCAN+rVV10": {"on_each_member's_sign": {"agree": 1, "disagree": 1}, "on_each_pair's_order": {"agree": 1, "disagree": 0}, "mean_difference": 0.18, "mean_absolute_difference_as_percent_of_the_mean_size": 48.0, "mean_absolute_difference_in_changes_between_members_as_percent_of_their_mean_size": 0.0}}}, {"quantity": "the adsorption energy, in eV", "methods_and_checks": [{"for": ["Al (monomer)", "Ga"], "about": "Plane-wave PAW DFT on slabs in the DFT code, with no zero-point terms. A learned potential proposed the structures, r²SCAN+rVV10 converged them, and any other method is a single point on those. This sort of step missed our check against measurements. Against 4 measured apparent activation energies, of silanes with silica's OH and of water with Al–CH₃, with zero-point terms added, r²SCAN+rVV10 was off by 0.27 eV on average (31% of their mean size), and too low in 2. On the same structures the error was 0.26 eV (30%) in HSE06-D3(BJ), 0.28 eV (33%) in rev-vdW-DF2, 0.48 eV (56%) in RPBE. Of 5 differences over 0.3 eV between those cases, r²SCAN+rVV10 had the right sign in 3, and was off by 0.45 eV (55%) on average. One reference was measured in supercritical CO₂, and one is our slope through two measured rates. No barrier of a metal precursor, or on a nitride, was checked. As a rough test of energies, one molecule's ligand exchanges in r²SCAN+rVV10 released this share of a whole cycle's measured heat, which includes the film's condensation: 72% for Al₂O₃. RPBE has no dispersion term, so can put a state that dispersion binds, as it does a large adsorbed molecule, far too high. The methods' agreement is therefore also counted without it. A value “on a cluster” is a hybrid's on the slab, corrected to the named method on a cluster that is cut from it, and so isn't independent of that hybrid's."}, {"for": ["In"], "about": "Plane-wave PAW DFT on slabs in the DFT code, with no zero-point terms. A learned potential proposed the structures, r²SCAN+rVV10 converged them, and any other method is a single point on those. This sort of step missed our check against measurements. Against 4 measured apparent activation energies, of silanes with silica's OH and of water with Al–CH₃, with zero-point terms added, r²SCAN+rVV10 was off by 0.27 eV on average (31% of their mean size), and too low in 2. On the same structures the error was 0.26 eV (30%) in HSE06-D3(BJ), 0.28 eV (33%) in rev-vdW-DF2, 0.48 eV (56%) in RPBE. Of 5 differences over 0.3 eV between those cases, r²SCAN+rVV10 had the right sign in 3, and was off by 0.45 eV (55%) on average. One reference was measured in supercritical CO₂, and one is our slope through two measured rates. No barrier of a metal precursor, or on a nitride, was checked. As a rough test of energies, one molecule's ligand exchanges in r²SCAN+rVV10 released this share of a whole cycle's measured heat, which includes the film's condensation: 72% for Al₂O₃. RPBE has no dispersion term, so can put a state that dispersion binds, as it does a large adsorbed molecule, far too high. The methods' agreement is therefore also counted without it."}], "members": [{"member": "Al (monomer)", "r²SCAN+rVV10": -1.51, "CCSD(T) on a cluster": -1.51, "HSE06-D3(BJ)": -1.5, "rev-vdW-DF2": -1.33, "RPBE": -0.3, "ωB97M-V": -1.53}, {"member": "Ga", "r²SCAN+rVV10": -1.07, "CCSD(T) on a cluster": -1.1, "HSE06-D3(BJ)": -1.05, "rev-vdW-DF2": -0.89, "RPBE": 0.11, "ωB97M-V": -1.09}, {"member": "In", "r²SCAN+rVV10": -1.08, "HSE06-D3(BJ)": -1.07, "rev-vdW-DF2": -0.89, "RPBE": 0.15, "ωB97M-V": -1.11}], "agreement": {"margin": 0.03, "all methods but CCSD(T) on a cluster and RPBE": {"on_each_member's_sign": {"agree": 3, "disagree": 0}, "on_each_pair's_order": {"agree": 2, "disagree": 0, "too_close_to_tell": 1}}, "all methods": {"on_each_member's_sign": {"agree": 1, "disagree": 2}, "on_each_pair's_order": {"agree": 2, "disagree": 0, "too_close_to_tell": 1}}, "HSE06-D3(BJ) against r²SCAN+rVV10": {"on_each_member's_sign": {"agree": 3, "disagree": 0}, "on_each_pair's_order": {"agree": 2, "disagree": 0, "too_close_to_tell": 1}, "mean_difference": 0.0133, "mean_absolute_difference_as_percent_of_the_mean_size": 1.1, "mean_absolute_difference_in_changes_between_members_as_percent_of_their_mean_size": 2.3}, "rev-vdW-DF2 against r²SCAN+rVV10": {"on_each_member's_sign": {"agree": 3, "disagree": 0}, "on_each_pair's_order": {"agree": 2, "disagree": 0, "too_close_to_tell": 1}, "mean_difference": 0.183, "mean_absolute_difference_as_percent_of_the_mean_size": 15.0, "mean_absolute_difference_in_changes_between_members_as_percent_of_their_mean_size": 2.3}, "ωB97M-V against r²SCAN+rVV10": {"on_each_member's_sign": {"agree": 3, "disagree": 0}, "on_each_pair's_order": {"agree": 2, "disagree": 0, "too_close_to_tell": 1}, "mean_difference": -0.0233, "mean_absolute_difference_as_percent_of_the_mean_size": 1.9, "mean_absolute_difference_in_changes_between_members_as_percent_of_their_mean_size": 2.3}, "RPBE against r²SCAN+rVV10": {"on_each_member's_sign": {"agree": 1, "disagree": 2}, "on_each_pair's_order": {"agree": 2, "disagree": 0, "too_close_to_tell": 1}, "mean_difference": 1.21, "mean_absolute_difference_as_percent_of_the_mean_size": 98.9, "mean_absolute_difference_in_changes_between_members_as_percent_of_their_mean_size": 11.4}, "CCSD(T) on a cluster against r²SCAN+rVV10": {"on_each_member's_sign": {"agree": 2, "disagree": 0}, "on_each_pair's_order": {"agree": 1, "disagree": 0}, "mean_difference": -0.015, "mean_absolute_difference_as_percent_of_the_mean_size": 1.2, "mean_absolute_difference_in_changes_between_members_as_percent_of_their_mean_size": 6.8}}}, {"quantity": "the reaction energy, in eV", "methods_and_checks": [{"for": ["Al (monomer)", "Ga"], "about": "Plane-wave PAW DFT on slabs in the DFT code, with no zero-point terms. A learned potential proposed the structures, r²SCAN+rVV10 converged them, and any other method is a single point on those. This sort of step missed our check against measurements. Against 4 measured apparent activation energies, of silanes with silica's OH and of water with Al–CH₃, with zero-point terms added, r²SCAN+rVV10 was off by 0.27 eV on average (31% of their mean size), and too low in 2. On the same structures the error was 0.26 eV (30%) in HSE06-D3(BJ), 0.28 eV (33%) in rev-vdW-DF2, 0.48 eV (56%) in RPBE. Of 5 differences over 0.3 eV between those cases, r²SCAN+rVV10 had the right sign in 3, and was off by 0.45 eV (55%) on average. One reference was measured in supercritical CO₂, and one is our slope through two measured rates. No barrier of a metal precursor, or on a nitride, was checked. As a rough test of energies, one molecule's ligand exchanges in r²SCAN+rVV10 released this share of a whole cycle's measured heat, which includes the film's condensation: 72% for Al₂O₃. RPBE has no dispersion term, so can put a state that dispersion binds, as it does a large adsorbed molecule, far too high. The methods' agreement is therefore also counted without it. A value “on a cluster” is a hybrid's on the slab, corrected to the named method on a cluster that is cut from it, and so isn't independent of that hybrid's."}, {"for": ["In"], "about": "Plane-wave PAW DFT on slabs in the DFT code, with no zero-point terms. A learned potential proposed the structures, r²SCAN+rVV10 converged them, and any other method is a single point on those. This sort of step missed our check against measurements. Against 4 measured apparent activation energies, of silanes with silica's OH and of water with Al–CH₃, with zero-point terms added, r²SCAN+rVV10 was off by 0.27 eV on average (31% of their mean size), and too low in 2. On the same structures the error was 0.26 eV (30%) in HSE06-D3(BJ), 0.28 eV (33%) in rev-vdW-DF2, 0.48 eV (56%) in RPBE. Of 5 differences over 0.3 eV between those cases, r²SCAN+rVV10 had the right sign in 3, and was off by 0.45 eV (55%) on average. One reference was measured in supercritical CO₂, and one is our slope through two measured rates. No barrier of a metal precursor, or on a nitride, was checked. As a rough test of energies, one molecule's ligand exchanges in r²SCAN+rVV10 released this share of a whole cycle's measured heat, which includes the film's condensation: 72% for Al₂O₃. RPBE has no dispersion term, so can put a state that dispersion binds, as it does a large adsorbed molecule, far too high. The methods' agreement is therefore also counted without it."}], "members": [{"member": "Al (monomer)", "r²SCAN+rVV10": -2.6, "HSE06-D3(BJ)": -2.54, "rev-vdW-DF2": -2.42, "RPBE": -1.81, "ωB97M-V": -2.54}, {"member": "Ga", "r²SCAN+rVV10": -1.64, "HSE06-D3(BJ)": -1.58, "rev-vdW-DF2": -1.51, "RPBE": -0.99, "ωB97M-V": -1.56}, {"member": "In", "r²SCAN+rVV10": -1.75, "HSE06-D3(BJ)": -1.67, "rev-vdW-DF2": -1.61, "RPBE": -1.08, "ωB97M-V": -1.63}], "agreement": {"margin": 0.03, "all methods but RPBE": {"on_each_member's_sign": {"agree": 3, "disagree": 0}, "on_each_pair's_order": {"agree": 3, "disagree": 0}}, "all methods": {"on_each_member's_sign": {"agree": 3, "disagree": 0}, "on_each_pair's_order": {"agree": 3, "disagree": 0}}, "HSE06-D3(BJ) against r²SCAN+rVV10": {"on_each_member's_sign": {"agree": 3, "disagree": 0}, "on_each_pair's_order": {"agree": 3, "disagree": 0}, "mean_difference": 0.0667, "mean_absolute_difference_as_percent_of_the_mean_size": 3.3, "mean_absolute_difference_in_changes_between_members_as_percent_of_their_mean_size": 2.1}, "rev-vdW-DF2 against r²SCAN+rVV10": {"on_each_member's_sign": {"agree": 3, "disagree": 0}, "on_each_pair's_order": {"agree": 3, "disagree": 0}, "mean_difference": 0.15, "mean_absolute_difference_as_percent_of_the_mean_size": 7.5, "mean_absolute_difference_in_changes_between_members_as_percent_of_their_mean_size": 5.2}, "ωB97M-V against r²SCAN+rVV10": {"on_each_member's_sign": {"agree": 3, "disagree": 0}, "on_each_pair's_order": {"agree": 3, "disagree": 0}, "mean_difference": 0.0867, "mean_absolute_difference_as_percent_of_the_mean_size": 4.3, "mean_absolute_difference_in_changes_between_members_as_percent_of_their_mean_size": 6.3}, "RPBE against r²SCAN+rVV10": {"on_each_member's_sign": {"agree": 3, "disagree": 0}, "on_each_pair's_order": {"agree": 3, "disagree": 0}, "mean_difference": 0.703, "mean_absolute_difference_as_percent_of_the_mean_size": 35.2, "mean_absolute_difference_in_changes_between_members_as_percent_of_their_mean_size": 14.6}}}]}